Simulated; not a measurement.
{"formula": "Cs3TlCl6", "space_group": "P2_1/c", "property": "electric field gradients and quadrupole couplings", "method": {"name": "r²SCAN+rVV10", "program": "dft", "known_error": "In our tests on 74 crystals, 83 quadrupole couplings of various elements lay typically 10% from the measured ones, and within 25% four times in five, though small ones can be far off."}, "notes": ["The gradients are for atoms at rest. Vzz is the tensor's principal value of largest size. A coupling is the size of eQVzz/h, for the isotope's tabulated quadrupole moment Q (Stone, IAEA, INDC(NDS)-0833, 2021). A site's number counts its element's sites in the structure's order.", "Spin–orbit coupling is left out, which can move the gradients at and beside Tl. In our tests it moved some heavy elements' by next to nothing, and Bi's in Bi₂Se₃ by over half.", "We haven't compared a gradient at Tl with measurement, so the known error doesn't cover it.", "The remaining notes are on the crystal's structure and ground state.", "The gap of a halide in r²SCAN+rVV10 is typically 25 to 35% too narrow, by our tests."], "values": {"sites": {"Cs1": {"Vzz_1e21_V_per_m2": 3.44, "asymmetry": 0.51, "isotope": "133Cs", "quadrupole_coupling_size_MHz": 0.285, "highest_NQR_line_MHz": 0.059}, "Cs2": {"Vzz_1e21_V_per_m2": -4.2, "asymmetry": 0.41, "isotope": "133Cs", "quadrupole_coupling_size_MHz": 0.348, "highest_NQR_line_MHz": 0.073}, "Tl": {"Vzz_1e21_V_per_m2": 3.25, "asymmetry": 0.18}, "Cl1": {"Vzz_1e21_V_per_m2": 13.1, "asymmetry": 0.07, "Vzz_axis": "towards a neighbouring Tl", "isotope": "35Cl", "quadrupole_coupling_size_MHz": 25.9, "highest_NQR_line_MHz": 12.9}, "Cl2": {"Vzz_1e21_V_per_m2": 13.1, "asymmetry": 0.08, "Vzz_axis": "towards a neighbouring Tl", "isotope": "35Cl", "quadrupole_coupling_size_MHz": 25.9, "highest_NQR_line_MHz": 13.0}, "Cl3": {"Vzz_1e21_V_per_m2": 12.5, "asymmetry": 0.14, "Vzz_axis": "towards a neighbouring Tl", "isotope": "35Cl", "quadrupole_coupling_size_MHz": 24.8, "highest_NQR_line_MHz": 12.4}}}, "structure": {"cell": {"a": 7.572, "b": 8.457, "c": 13.703, "beta": 124.04}, "sites": [["Cs", "2a", 0, 0, 0], ["Cs", "4e", 0.2872, 0.0798, 0.7539], ["Tl", "2d", 0.5, 0, 0.5], ["Cl", "4e", 0.1871, 0.0314, 0.2814], ["Cl", "4e", 0.2509, 0.6559, 0.0401], ["Cl", "4e", 0.4017, 0.2305, 0.053]], "relaxed_in": "r²SCAN+rVV10", "starting_structure": "a calculated one from the Alexandria database"}, "ground_state": {"method": "r²SCAN+rVV10", "program": "dft", "energy_above_hull_meV_per_atom": 41, "magnetic_order": "none"}, "notes_on_the_results": {"notes": ["By Löwdin's projections, Cl1's p orbital along the axis of Vzz holds 1.65 electrons, and the two across it 1.88 each on average; Cl2's p orbital along the axis of Vzz holds 1.66 electrons, and the two across it 1.88 each on average; Cl3's p orbital along the axis of Vzz holds 1.66 electrons, and the two across it 1.89 each on average. These counts move charge from anions to cations, so they compare only between sites with like neighbours, and to about 0.03 electron. In our tests such counts followed large changes of a gradient, but not always those of about 10%.", "The remaining notes are on the crystal's structure and ground state.", "The crystal lies 41 meV per atom above another structure of this formula, one built by analogy with a form of Cs₃HoCl₆, in space group Pbcm."]}, "run_times": {"this_property": ["r²SCAN+rVV10 single point with electric field gradients (20 atoms, 60 k-points): 22 s on 16 vCPUs (Intel Xeon).", "r²SCAN+rVV10 single point (20 atoms, 60 k-points): 47 s on 16 vCPUs (Intel Xeon).", "Together these used 18 vCPU-minutes."]}}